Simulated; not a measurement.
{"series": "Guests put into the same voids of amorphous Ni₅₀Ta₅₀, in which only the guest changes", "guest": "Pd", "host": "amorphous Ni₅₀Ta₅₀", "what": "One extra Pd atom, put in turn into each cell's roomiest void and the roomiest that lies 4.5 Å or more from that, and the lowest way that was found out of the place in which it comes to rest. That can be the site of a host atom, which it has pushed away. These are single hops, often uphill or with neighbours moving too, and not a path across the film.", "method": "Plane-wave PAW DFT in our DFT code, in neutral cells at the host's own lattice, with a Gaussian smearing of 0.1 eV and no vibrational terms. r²SCAN relaxed the atoms to about 0.025 eV/Å, and ran climbing-image elastic bands to 0.06, at the one k-point (¼, ¼, ¼) and without the program's default test that a top has only one unstable direction. Its energies are single points with a search for lower electronic states, on a shifted 2×2×2 mesh, with a smooth cutoff centred on 510 eV, and are extrapolated to no smearing. PBEsol and RPBE have the same structures, scaled to the host's volume in that functional, with no relaxation or search of their own, so a very low barrier can come out negative. They start from r²SCAN's state, or for a foreign guest from V to Ni afresh, with a moment on it.", "search": "The learned potential PET-MAD-S 1.6 let the guest fall, up to six times, to any lower state that it found within 2 Å or behind a barrier under 0.3 eV. It then pulled it in up to 16 directions until it rested in a well 2 Å or more away, and relaxed up to six of those paths. r²SCAN ran up to four of the lowest. From r²SCAN's start, another learned potential then made bands to up to 32 points around the guest, and r²SCAN ran up to three of the lowest. Where r²SCAN met a lower start, both searches proposed again from there, for up to six rounds in all. r²SCAN's lowest band from the last start that moves the guest 1.8 Å or more is given, with any that ends in a well preferred. In 3 of the voids a like guest's result pointed to a much lower path or site, so its path, or its whole structure with this guest in its place, was tried too, with more rounds from any lower start. ", "definitions": "The solution energy is the cell's with the guest, less the host's and that of an atom of the guest's element. Where the host relaxed to a lower state once the guest was taken out, that state is the reference (host_settled_by_eV). The barrier is the path's top over its start, and the top over the element is the sum of those two. Any settling of the glass along the path counts in its top and end. An element's reference is its crystal, relaxed in each functional: face-centred cubic Pd (μB an atom: 0.4 in r²SCAN, 0.2 in PBEsol, 0.4 in RPBE, though the real metal is no magnet). A rate is (kT/h) exp(−barrier/kT), with that prefactor assumed, for a guest that is already at the start. It ignores the hop back, and so is no rate of diffusion. Neighbours lie within 0.45 Å of the sum of the two covalent radii. Charges and volumes are Bader's, and are null where the program warned of unstable basins at or beside the guest, and for Be, whose charges proved erratic. Moments are Hirshfeld's, and in a host that is otherwise no magnet a small one on the cell alone may be an artefact. atoms_near lists those within 3.6 Å of the guest, by their x, y and z from it in Å. band is at the one k-point, and gives each image's distance of the guest from its start in Å, and its energy in eV. Of the other bands, an unfinished one was usually stopped as too high, so its top is no saddle, and one to no well ends under 0.05 eV below its top. band's_warnings are the program's own codes. estimated_change_at_a_relaxed_volume_eV comes from the pressures and the bulk modulus, and isn't included in any value.", "lab_check": "This missed its check. In 16 scored cases in glasses of metals alone, the main method's mean barrier was on average 48% from the measured activation energy of diffusion (Hahn et al., 1987; Dörner and Mehrer, 1991; Sharma et al., 1994; Faupel et al., 2003; Rigoni et al., 2024), and too low in all, where our mark was 20%. So these single hops' barriers and rates shouldn't be taken for those of long-range diffusion. Changes between guests in one glass were off by a mean of 0.18 eV, or 65% of their measured size, and 8 of the 8 over 0.3 eV had the right sign. Ag's mean barrier in CuZr was 32% over a doubtful measurement that we had set aside beforehand. No solution energy was checked.", "known_errors": "Sites differ, so in nitrides and carbides a case's mean solution energy has a standard error of about 0.24 eV (34% of its typical size), and its mean barrier one of 0.23 eV (18%). In other hosts those are 0.16 eV (26%) and 0.18 eV (16%). A missed path leaves a barrier too high, and a missed site leaves a solution energy too high and usually its barrier too low. A settling of the glass that no run exposed counts as binding, and leaves a solution energy too low. The later rounds of the search lowered the first round's top by over 0.1 eV in 161 of 791 voids. In 5% of hops the motion across the top is chiefly the host's, so the barrier of the guest's own step may differ. In 15 cases, a search twice as hard from another seed moved 90 solution energies by a mean of 0.24 eV (31% of their mean size): 22 down and 14 up by over 0.1 eV, and at worst by 2.0. It moved 88 barriers by a mean of 0.29 eV (22% of their mean size): 22 down and 24 up by over 0.1 eV, and at worst by 2.5. It moved those 15 cases' mean barriers by a mean of 0.16 eV (12% of their mean size). Going from the one k-point to the mesh moved 1309 barriers of voids and vacancies by a mean of 0.05 eV (5% of their mean size), and a 3×3×3 mesh then moved 16 voids' barriers by a mean of 0.02 eV (1% of their mean size). VASP's r²SCAN, on the same structures, differed from 23 barriers by a mean of 0.005 eV (0.5% of their mean size). The test of a top's order left 13 voids' barriers unchanged, 12 of them in metallic glasses. Three more, in trial cells of nitrides, gave no comparison, as the repeat found a lower start. No larger cell was tried.", "the_host": {"cells": "3 periodic cells with no surface, chosen from four or five for a low energy and no strong Bragg peak, though so small a cell can be partly ordered or demixed. Learned potentials quenched them from the melt (NEP89, under 1 GPa, at about 2 and 8 K/ps). The learned PET-MAD-S 1.6 annealed each briefly and kept whichever of 450 or more local disturbances, swaps of unlike atoms among them, lowered it, and r²SCAN relaxed it to about zero stress. Such a glass can still settle further, and a deposited film can be more porous, less pure or crystalline.", "atoms_in_a_cell": {"Ni": 50, "Ta": 50}, "in_r²SCAN_without_spin": {"density_g_cm3": 13.91, "one_cell's_rough_bulk_modulus_GPa": 230, "states_at_the_Fermi_level_per_eV_and_atom": 0.83, "mean_Bader_charges_e": {"Ni": -0.81, "Ta": 0.81}}}, "over_the_voids": {"solution_energy_eV": {"count": 6, "mean": {"r²SCAN": 0.15, "PBEsol": 0.05, "RPBE": 0.12}, "r²SCAN's_range": [-0.5], "r²SCAN's_standard_error": 0.23, "methods'_agreement_beyond_0.05_eV": {"on_each_member's_sign": {"agree": 6, "disagree": 0}, "on_each_pair's_order": {"agree": 14, "disagree": 0, "too_close_to_tell": 1}}}, "barrier_eV": {"count": 6, "mean": {"r²SCAN": 1.46, "PBEsol": 1.45, "RPBE": 1.26}, "r²SCAN's_range": [0.72, 2.08], "r²SCAN's_standard_error": 0.19, "methods'_agreement_beyond_0.05_eV": {"on_each_member's_sign": {"agree": 6, "disagree": 0}, "on_each_pair's_order": {"agree": 14, "disagree": 1}}}, "top_over_the_element_eV": {"count": 6, "mean": {"r²SCAN": 1.61, "PBEsol": 1.5, "RPBE": 1.38}, "r²SCAN's_range": [1.02], "r²SCAN's_standard_error": 0.2, "methods'_agreement_beyond_0.05_eV": {"on_each_member's_sign": {"agree": 6, "disagree": 0}, "on_each_pair's_order": {"agree": 14, "disagree": 0, "too_close_to_tell": 1}}}}, "voids": [{"cell": 1, "took_the_site_of_a_host_atom": "Ni", "solution_energy_eV": {"r²SCAN": 0.41, "PBEsol": 0.28, "RPBE": 0.37}, "barrier_eV": {"r²SCAN": 1.25, "PBEsol": 1.31, "RPBE": 1.23}, "top_over_the_element_eV": {"r²SCAN": 1.67, "PBEsol": 1.59, "RPBE": 1.61}, "end_over_start_eV": {"r²SCAN": 0.32, "PBEsol": 0.3, "RPBE": 0.29}, "log10_of_the_hop's_rate_per_s": {"100 °C": {"r²SCAN": -4.0, "PBEsol": -4.8, "RPBE": -3.8, "spread": 1.0}, "400 °C": {"r²SCAN": 3.8, "PBEsol": 3.3, "RPBE": 3.9, "spread": 0.6}}, "in_r²SCAN": {"start's_distance_from_the_void_Å": 1.3, "at_the_start": {"neighbours": {"Ni": {"count": 5, "shortest_Å": 2.43, "mean_Å": 2.63}, "Ta": {"count": 7, "shortest_Å": 2.56, "mean_Å": 2.84}}, "charge_e": -1.02, "volume_Å³": 16.9, "moment_μB": 0.0}, "host_atoms_displaced_over_1_Å_at_the_start": {"Ni": 2}, "rise_in_the_cell's_pressure_on_insertion_GPa": 2.25, "estimated_change_at_a_relaxed_volume_eV": {"solution_energy": -0.1, "barrier": -0.06}, "at_the_top": {"neighbours": {"Ni": {"count": 4, "shortest_Å": 2.38, "mean_Å": 2.51}, "Ta": {"count": 6, "shortest_Å": 2.51, "mean_Å": 2.73}}, "charge_e": -1.11, "volume_Å³": 16.9, "moment_μB": 0.0, "atoms_near": "Ni -1.20 2.02 0.37; Ni 1.85 0.27 -1.61; Ta 0.79 0.68 2.28; Ni -2.29 -0.15 -1.05; Ta -0.13 -2.03 -1.48; Ta 2.22 -1.14 0.78; Ta -0.45 1.11 -2.40; Ni 0.04 -1.94 1.87; Ta -2.17 -0.16 1.65; Ta 2.18 2.47 0.32; Ni -1.38 -3.16 0.44"}, "moving_most_across_the_top": "the guest", "at_the_end": {"neighbours": {"Ni": {"count": 5, "shortest_Å": 2.46, "mean_Å": 2.56}, "Ta": {"count": 6, "shortest_Å": 2.52, "mean_Å": 2.81}}, "charge_e": -0.99, "volume_Å³": 16.8, "moment_μB": 0.0}, "jump_Å": 2.59, "neighbours_left_behind": 6, "other_atoms_that_moved_over_1_Å": ["Ni 1.8", "Ta 1.6"], "band": [[0.0, 0.0], [0.2, 0.06], [0.6, 0.36], [1.1, 0.89], [1.5, 1.05], [1.8], [2.0, 1.04], [2.3, 0.67], [2.5, 0.32], [2.6, 0.23]], "other_bands'_tops_eV": ["1.09", "1.38 (unfinished)", "1.54 (unfinished)", "1.68 (unfinished)", "1.88 (unfinished)"], "moved_with_spin": false, "rise_in_the_cell's_pressure_from_start_to_top_GPa": 0.64}}, {"cell": 1, "solution_energy_eV": {"r²SCAN": 0.3, "PBEsol": 0.15, "RPBE": 0.24}, "barrier_eV": {"r²SCAN": 0.72, "PBEsol": 0.73, "RPBE": 0.66}, "top_over_the_element_eV": {"r²SCAN": 1.02, "PBEsol": 0.88, "RPBE": 0.91}, "end_over_start_eV": {"r²SCAN": 0.63, "PBEsol": 0.59, "RPBE": 0.59}, "log10_of_the_hop's_rate_per_s": {"100 °C": {"r²SCAN": 3.1, "PBEsol": 3.0, "RPBE": 4.0, "spread": 1.0}, "400 °C": {"r²SCAN": 7.7, "PBEsol": 7.7, "RPBE": 8.2, "spread": 0.5}}, "in_r²SCAN": {"start's_distance_from_the_void_Å": 0.7, "at_the_start": {"neighbours": {"Ni": {"count": 4, "shortest_Å": 2.44, "mean_Å": 2.64}, "Ta": {"count": 7, "shortest_Å": 2.49, "mean_Å": 2.81}}, "charge_e": -1.12, "volume_Å³": 17.4, "moment_μB": 0.0, "atoms_near": "Ni -0.40 -0.55 -2.35; Ta 0.37 -1.85 1.62; Ta 1.06 2.23 0.60; Ni -2.53 0.03 0.58; Ta -1.18 1.75 -1.54; Ta 2.01 -1.37 -1.18; Ni 2.09 -0.06 1.74; Ni -0.21 -2.60 -1.02; Ta -1.01 0.86 2.52; Ta 1.86 1.20 -2.12; Ni -1.99 2.46 0.90; Ta -2.62 -2.21 -0.10; Ni -2.86 -0.36 -1.94"}, "host_atoms_displaced_over_1_Å_at_the_start": {"Ni": 1}, "rise_in_the_cell's_pressure_on_insertion_GPa": 2.23, "estimated_change_at_a_relaxed_volume_eV": {"solution_energy": -0.1, "barrier": -0.02}, "at_the_top": {"neighbours": {"Ni": {"count": 4, "shortest_Å": 2.56, "mean_Å": 2.67}, "Ta": {"count": 7, "shortest_Å": 2.46, "mean_Å": 2.84}}, "charge_e": -1.02, "volume_Å³": 17.4, "moment_μB": 0.0, "atoms_near": "Ta -0.32 1.78 1.67; Ni 1.21 -1.06 1.99; Ni -1.46 -1.51 -1.49; Ta 1.52 0.01 -2.10; Ta 0.96 -2.34 -0.60; Ta -2.30 0.82 -0.90; Ni 2.67 -0.30 0.39; Ni -2.56 -0.82 0.93; Ta 0.16 2.73 -1.51; Ta -0.82 -2.39 1.92; Ni -0.90 0.74 -3.02; Ta 2.24 2.42 0.44; Ni -1.74 3.07 0.01; Ni 2.00 1.18 2.66"}, "moving_most_across_the_top": "the guest", "at_the_end": {"neighbours": {"Ni": {"count": 4, "shortest_Å": 2.6, "mean_Å": 2.66}, "Ta": {"count": 6, "shortest_Å": 2.58, "mean_Å": 2.72}}, "charge_e": -1.11, "volume_Å³": 17.9, "moment_μB": 0.0}, "jump_Å": 2.34, "neighbours_left_behind": 5, "other_atoms_that_moved_over_1_Å": ["Ta 1.9", "Ta 1.9", "Ta 1.0", "Ni 1.0"], "band": [[0.0, 0.0], [0.1, 0.14], [0.2, 0.21], [0.5, 0.16], [0.7, 0.09], [0.8, 0.44], [1.2, 0.59], [1.6, 0.7], [2.0, 0.62], [2.1, 0.62], [2.3, 0.6]], "other_bands'_tops_eV": ["1.78", "1.78", "1.78", "1.90", "2.15 (unfinished)", "2.46 (unfinished)"], "moved_with_spin": false, "rise_in_the_cell's_pressure_from_start_to_top_GPa": 0.2}}, {"cell": 2, "took_the_site_of_a_host_atom": "Ta", "solution_energy_eV": {"r²SCAN": -0.18, "PBEsol": -0.27, "RPBE": -0.14}, "barrier_eV": {"r²SCAN": 1.54, "PBEsol": 1.6, "RPBE": 1.34}, "top_over_the_element_eV": {"r²SCAN": 1.36, "PBEsol": 1.32, "RPBE": 1.2}, "end_over_start_eV": {"r²SCAN": -0.03, "PBEsol": -0.01, "RPBE": 0.0}, "log10_of_the_hop's_rate_per_s": {"100 °C": {"r²SCAN": -7.9, "PBEsol": -8.7, "RPBE": -5.3, "spread": 3.4}, "400 °C": {"r²SCAN": 1.6, "PBEsol": 1.2, "RPBE": 3.1, "spread": 1.9}}, "in_r²SCAN": {"start's_distance_from_the_void_Å": 1.5, "at_the_start": {"neighbours": {"Ni": {"count": 4, "shortest_Å": 2.72, "mean_Å": 2.81}, "Ta": {"count": 8, "shortest_Å": 2.62, "mean_Å": 2.9}}, "charge_e": -1.04, "volume_Å³": 18.6, "moment_μB": 0.0}, "host_atoms_displaced_over_1_Å_at_the_start": {"Ni": 2, "Ta": 2}, "rise_in_the_cell's_pressure_on_insertion_GPa": 2.34, "estimated_change_at_a_relaxed_volume_eV": {"solution_energy": -0.11, "barrier": -0.06}, "at_the_top": {"neighbours": {"Ni": {"count": 5, "shortest_Å": 2.41, "mean_Å": 2.55}, "Ta": {"count": 5, "shortest_Å": 2.48, "mean_Å": 2.73}}, "charge_e": -0.98, "volume_Å³": 16.8, "moment_μB": 0.0, "cell's_moment_μB": 0.6}, "moving_most_across_the_top": "the guest", "at_the_end": {"neighbours": {"Ni": {"count": 6, "shortest_Å": 2.38, "mean_Å": 2.63}, "Ta": {"count": 7, "shortest_Å": 2.54, "mean_Å": 2.96}}, "charge_e": -0.87, "volume_Å³": 16.9, "moment_μB": 0.0, "cell's_moment_μB": 0.7}, "jump_Å": 3.01, "neighbours_left_behind": 7, "other_atoms_that_moved_over_1_Å": ["Ni 2.9", "Ta 2.0", "Ni 1.1"], "band": [[0.0, 0.0], [0.3, 0.21], [0.3, 0.59], [1.1, 1.33], [1.5, 0.89], [2.0, 1.01], [2.7], [3.3, 1.46], [3.2, 1.42], [3.1, 1.01], [3.0, 0.11]], "other_bands'_tops_eV": ["2.65", "3.02", "3.13", "3.38 (unfinished)", "3.72 (unfinished)", "4.73 (unfinished)"], "moved_with_spin": false, "rise_in_the_cell's_pressure_from_start_to_top_GPa": 0.59}}, {"cell": 2, "took_the_site_of_a_host_atom": "Ni", "solution_energy_eV": {"r²SCAN": -0.2, "PBEsol": -0.27, "RPBE": -0.12}, "barrier_eV": {"r²SCAN": 1.78, "PBEsol": 1.74, "RPBE": 1.47}, "top_over_the_element_eV": {"r²SCAN": 1.58, "PBEsol": 1.47, "RPBE": 1.35}, "end_over_start_eV": {"r²SCAN": 0.12, "PBEsol": 0.12, "RPBE": 0.1}, "log10_of_the_hop's_rate_per_s": {"100 °C": {"r²SCAN": -11.2, "PBEsol": -10.7, "RPBE": -7.0, "spread": 4.2}, "400 °C": {"r²SCAN": -0.2, "PBEsol": 0.1, "RPBE": 2.1, "spread": 2.3}}, "in_r²SCAN": {"at_the_start": {"neighbours": {"Ni": {"count": 4, "shortest_Å": 2.45, "mean_Å": 2.6}, "Ta": {"count": 7, "shortest_Å": 2.64, "mean_Å": 2.81}}, "charge_e": -1.08, "volume_Å³": 17.8, "moment_μB": 0.0}, "host_atoms_displaced_over_1_Å_at_the_start": {"Ni": 1, "Ta": 1}, "rise_in_the_cell's_pressure_on_insertion_GPa": 2.22, "estimated_change_at_a_relaxed_volume_eV": {"solution_energy": -0.1, "barrier": -0.08}, "at_the_top": {"neighbours": {"Ni": {"count": 5, "shortest_Å": 2.4, "mean_Å": 2.59}, "Ta": {"count": 6, "shortest_Å": 2.38, "mean_Å": 2.79}}, "charge_e": -1.06, "volume_Å³": 17.1, "moment_μB": 0.0, "atoms_near": "Ta -1.06 0.46 -2.08; Ni -0.92 -1.40 1.72; Ta 1.59 -1.62 0.94; Ni -0.12 0.86 2.42; Ni -2.56 -0.45 0.23; Ta 0.51 2.56 0.23; Ni 2.29 0.91 0.91; Ni -1.96 1.73 0.77; Ta 2.19 0.72 -1.64; Ta -0.91 -3.01 -0.22; Ta 1.58 -2.13 -1.98"}, "moving_most_across_the_top": "Ni, 2.6 Å from the guest", "at_the_end": {"neighbours": {"Ni": {"count": 6, "shortest_Å": 2.38, "mean_Å": 2.67}, "Ta": {"count": 6, "shortest_Å": 2.53, "mean_Å": 2.8}}, "charge_e": -0.87, "volume_Å³": 16.8, "moment_μB": 0.0}, "jump_Å": 2.84, "neighbours_left_behind": 6, "other_atoms_that_moved_over_1_Å": ["Ni 2.5", "Ni 2.4"], "band": [[0.0, 0.0], [1.3, 1.43], [1.8, 1.01], [2.0, 1.65], [2.0, 1.3], [1.38], [1.5, 1.48], [1.8, 1.45], [1.9, 1.35], [2.4, 0.84], [2.8, 0.09]], "other_bands'_tops_eV": ["2.00", "2.01", "1.99 (unfinished)", "2.32 (unfinished)"], "moved_with_spin": false, "rise_in_the_cell's_pressure_from_start_to_top_GPa": 0.8}}, {"cell": 3, "took_the_site_of_a_host_atom": "Ni", "solution_energy_eV": {"r²SCAN": -0.5, "PBEsol": -0.5, "RPBE": -0.5}, "barrier_eV": {"r²SCAN": 2.08, "PBEsol": 1.99, "RPBE": 1.76}, "top_over_the_element_eV": {"r²SCAN": 1.57, "PBEsol": 1.49, "RPBE": 1.27}, "end_over_start_eV": {"r²SCAN": 1.9, "PBEsol": 1.84, "RPBE": 1.6}, "log10_of_the_hop's_rate_per_s": {"100 °C": {"r²SCAN": -15.2, "PBEsol": -14.0, "RPBE": -10.9, "spread": 4.3}, "400 °C": {"r²SCAN": -2.4, "PBEsol": -1.8, "RPBE": 0.0, "spread": 2.4}}, "in_r²SCAN": {"start's_distance_from_the_void_Å": 1.9, "at_the_start": {"neighbours": {"Ni": {"count": 5, "shortest_Å": 2.46, "mean_Å": 2.55}, "Ta": {"count": 7, "shortest_Å": 2.65, "mean_Å": 2.89}}, "charge_e": -0.91, "volume_Å³": 17.0, "moment_μB": 0.0}, "host_atoms_displaced_over_1_Å_at_the_start": {"Ni": 2}, "rise_in_the_cell's_pressure_on_insertion_GPa": 2.48, "estimated_change_at_a_relaxed_volume_eV": {"solution_energy": -0.12, "barrier": -0.06}, "at_the_top": {"neighbours": {"Ni": {"count": 5, "shortest_Å": 2.4, "mean_Å": 2.61}, "Ta": {"count": 7, "shortest_Å": 2.47, "mean_Å": 2.88}}, "charge_e": -0.95, "volume_Å³": 16.5, "moment_μB": 0.0}, "moving_most_across_the_top": "the guest", "at_the_end": {"neighbours": {"Ni": {"count": 6, "shortest_Å": 2.45, "mean_Å": 2.67}, "Ta": {"count": 6, "shortest_Å": 2.5, "mean_Å": 2.75}}, "charge_e": -0.98, "volume_Å³": 16.6, "moment_μB": 0.0}, "jump_Å": 2.24, "neighbours_left_behind": 5, "other_atoms_that_moved_over_1_Å": ["Ta 2.0", "Ni 1.8", "Ta 1.3"], "band": [[0.0, 0.0], [0.1, 0.18], [0.2, 0.56], [0.5, 1.11], [0.8, 1.63], [1.0, 1.82], [1.3, 1.86], [1.6, 2.02], [1.8, 2.07], [2.1, 1.99], [2.2, 1.9]], "other_bands'_tops_eV": ["2.37", "2.50", "2.96 (unfinished)", "2.97 (unfinished)"], "moved_with_spin": false, "rise_in_the_cell's_pressure_from_start_to_top_GPa": 0.54}}, {"cell": 3, "barrier_eV": {"PBEsol": 1.34, "RPBE": 1.1}, "end_over_start_eV": {"PBEsol": 0.6, "RPBE": 0.63}, "log10_of_the_hop's_rate_per_s": {"100 °C": {"r²SCAN": -5.9, "PBEsol": -5.2, "RPBE": -2.0, "spread": 3.9}, "400 °C": {"r²SCAN": 2.8, "PBEsol": 3.1, "RPBE": 4.9, "spread": 2.1}}, "in_r²SCAN": {"start's_distance_from_the_void_Å": 1.0, "at_the_start": {"neighbours": {"Ni": {"count": 5, "shortest_Å": 2.46, "mean_Å": 2.65}, "Ta": {"count": 6, "shortest_Å": 2.58, "mean_Å": 2.75}}, "charge_e": -0.94, "volume_Å³": 16.9, "moment_μB": 0.0, "atoms_near": "Ni -1.19 -1.76 1.25; Ni -1.47 0.52 2.00; Ni 2.24 0.03 1.24; Ta -0.44 0.29 -2.52; Ta 1.90 1.49 -0.97; Ta 0.67 -2.55 -0.32; Ta -2.67 0.32 -0.35; Ta 0.38 2.05 1.81; Ni 1.83 -1.01 -1.88; Ni -1.85 -1.91 -1.14; Ta 0.74 -0.89 2.96; Ni -0.25 3.28 -0.24; Ni -1.98 2.40 -1.79"}, "host_atoms_displaced_over_1_Å_at_the_start": {"Ni": 2, "Ta": 4}, "rise_in_the_cell's_pressure_on_insertion_GPa": 2.74, "estimated_change_at_a_relaxed_volume_eV": {"solution_energy": -0.15, "barrier": -0.05}, "at_the_top": {"neighbours": {"Ni": {"count": 4, "shortest_Å": 2.41, "mean_Å": 2.55}, "Ta": {"count": 5, "shortest_Å": 2.52, "mean_Å": 2.69}}, "charge_e": -0.97, "volume_Å³": 17.1, "moment_μB": 0.0, "atoms_near": "Ni 0.22 -2.19 -0.98; Ni 1.02 1.89 -1.27; Ta -0.34 0.08 -2.50; Ta 2.22 1.05 0.64; Ta -0.78 1.71 1.71; Ta -0.47 -1.85 1.70; Ni -2.47 -0.26 0.82; Ni -1.44 1.97 -1.11; Ta 2.38 -0.84 -2.10; Ni 2.17 -1.50 2.05; Ni -2.12 -2.71 -0.09; Ta -3.11 -0.72 -1.54; Ta 0.87 0.14 3.46"}, "moving_most_across_the_top": "the guest", "at_the_end": {"neighbours": {"Ni": {"count": 4, "shortest_Å": 2.49, "mean_Å": 2.72}, "Ta": {"count": 8, "shortest_Å": 2.42, "mean_Å": 2.81}}, "charge_e": -1.16, "volume_Å³": 17.3, "moment_μB": 0.0}, "jump_Å": 3.1, "neighbours_left_behind": 7, "other_atoms_that_moved_over_1_Å": ["Ta 1.9", "Ni 1.7"], "band": [[0.0, 0.0], [0.9, 0.33], [1.1, 0.38], [1.1, 0.53], [0.9, 0.46], [1.0, 0.88], [2.0, 1.49], [3.0, 0.7], [3.1, 0.57], [3.2, 0.81], [3.1, 0.48]], "band's_warnings": ["neb_end_point"], "other_bands'_tops_eV": ["1.64", "1.74", "1.65 (unfinished)", "1.65 (unfinished)"], "proposed_paths_that_gave_no_band": 2, "moved_with_spin": false, "rise_in_the_cell's_pressure_from_start_to_top_GPa": 0.43}}], "run_times": ["a search for paths on the learned potential PET-MAD-S 1.6 (101 atoms): 4,387 s on 16 vCPUs (AMD EPYC).", "r²SCAN relaxations and elastic bands in our DFT code, for a guest in a void, 17 runs (101 atoms): 45 to 145 s each on one H100.", "searches for saddles and their ends with a learned potential, and not DFT, 7 runs (101 atoms): 27 to 164 s each on one shared H100.", "searches for lower electronic states, and single points in r²SCAN, PBEsol and RPBE, in our DFT code, 7 runs (100 to 101 atoms): 60 to 282 s each on one H100.", "a search for paths on the learned potential PET-MAD-S 1.6 (101 atoms): 1,567 s on 4 vCPUs (Intel Xeon).", "r²SCAN relaxation of an element's crystal in our DFT code (1 atoms): 9 s on 8 vCPUs (AMD EPYC).", "PBEsol relaxation of an element's crystal in our DFT code (1 atoms): 9 s on 8 vCPUs (AMD EPYC).", "RPBE relaxation of an element's crystal in our DFT code (1 atoms): 8 s on 8 vCPUs (AMD EPYC).", "searches for lower electronic states, and single points in r²SCAN, PBEsol and RPBE, in our DFT code, 2 runs (100 atoms): 58 to 72 s each on one H200."]}